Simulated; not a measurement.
{"formula": "MgMnSb", "space_group": "Pnma", "property": "electric field gradients and quadrupole couplings", "method": {"name": "r²SCAN", "program": "dft", "known_error": "In our tests on 74 crystals, none a known magnet or with a U, 83 quadrupole couplings lay typically 10% from the measured ones, but small ones can be far off, and in four salts with nearly degenerate d orbitals Fe's Mössbauer splittings were mostly 1.6 to 3 times too large."}, "notes": ["The gradients are for atoms at rest. Vzz is the tensor's principal value of largest size. A coupling is the size of eQVzz/h, for the isotope's tabulated quadrupole moment Q (Stone, IAEA, INDC(NDS)-0833, 2021).", "Spin–orbit coupling is left out, which can move the gradients at and beside Sb. In our tests it moved some heavy elements' by next to nothing, and Bi's in Bi₂Se₃ by over half.", "The gradients are those of the magnetic state, whose order, uneven filling of the orbitals or slight distortion can give a site a gradient or an asymmetry that the structure's symmetry forbids. Where it makes a site's atoms differ, the largest is given. An NQR line leaves out the hyperfine field of that order, which would split it.", "The remaining notes are on the crystal's structure and ground state.", "r²SCAN can give a metal moments that are too large, or that the real one lacks, and can choose the wrong order.", "r²SCAN's large moments on Mn made several metals' volumes over 5% too large in our tests."], "caution": "Some of these results are doubtful; see the notes after them.", "structure": {"cell": {"a": 7.547, "b": 4.299, "c": 7.773}, "sites": [["Mg", "4c", 0.0234, 0.25, 0.1938], ["Mn", "4c", 0.1118, 0.25, 0.5583], ["Sb", "4c", 0.2421, 0.25, 0.8878]], "relaxed_in": "r²SCAN", "starting_structure": "a guess, made by putting other elements into a known structure and scaling its cell"}, "values": {"sites": {"Mg": {"Vzz_1e21_V_per_m2": -1.19, "asymmetry": 0.46, "isotope": "25Mg", "quadrupole_coupling_size_MHz": 5.73, "highest_NQR_line_MHz": 1.65}, "Mn": {"Vzz_1e21_V_per_m2": 1.92, "asymmetry": 0.46, "isotope": "55Mn", "quadrupole_coupling_size_MHz": 15.3, "highest_NQR_line_MHz": 4.42}, "Sb": {"Vzz_1e21_V_per_m2": 6.82, "asymmetry": 0.37, "Vzz_axis": "along a (towards a neighbouring Mn)", "isotope": "121Sb", "quadrupole_coupling_size_MHz": 89.6, "highest_NQR_line_MHz": 26.2}}}, "ground_state": {"method": "r²SCAN", "program": "dft", "energy_above_hull_meV_per_atom": 62, "magnetic_order": "antiferromagnetic"}, "notes_on_the_results": {"notes": ["By Löwdin's projections, Sb's p orbital along the axis of Vzz holds 1.50 electrons, and the two across it 1.56 each on average. These counts move charge from anions to cations, so they compare only between sites with like neighbours, and to about 0.03 electron. In our tests an imbalance of under 0.2 electron followed the gradient poorly.", "At Mg and Mn, a coarser mesh of k-points may change the gradient by up to a quarter, or by 0.04 × 10²¹ V/m² where it is small."]}, "run_times": {"this_property": ["r²SCAN single point with electric field gradients, 2 runs (12 atoms, spin-polarised): 48 s (350 k-points) and 70 s (720 k-points) on 16 vCPUs (AMD EPYC).", "r²SCAN single point (12 atoms, 350 k-points, spin-polarised): 55 s on 16 vCPUs (AMD EPYC).", "Together these used 46 vCPU-minutes."]}}